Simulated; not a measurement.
{"formula": "La5Ir2Pt", "space_group": "Cmcm", "property": "electric field gradients and quadrupole couplings", "method": {"name": "r²SCAN", "program": "dft", "known_error": "These runs use's own PAW data, which differ from the ground state's."}, "notes": ["The gradients are for atoms at rest. Vzz is the tensor's principal value of largest size. A coupling is the size of eQVzz/h, for the isotope's tabulated quadrupole moment Q (Stone, IAEA, INDC(NDS)-0833, 2021). A site's number counts its element's sites in the structure's order.", "Spin–orbit coupling is left out, which can move the gradients at and beside Ir and Pt. In our tests it moved some heavy elements' by next to nothing, and Bi's in Bi₂Se₃ by over half.", "At La1, La2, La3 and Pt, a coarser mesh of k-points may change the gradient by up to a quarter, or by 0.04 × 10²¹ V/m² where it is small.", "We haven't compared a gradient at Pt with measurement, so the known error doesn't cover it."], "structure": {"cell": {"a": 5.758, "b": 13.413, "c": 14.252}, "sites": [["La", "4c", 0, 0.2418, 0.25], ["La", "8f", 0, 0.0527, 0.6152], ["La", "8f", 0, 0.3313, 0.5637], ["Ir", "8f", 0, 0.1476, 0.0591], ["Pt", "4c", 0, 0.7816, 0.25]], "relaxed_in": "r²SCAN", "starting_structure": "a calculated one from the Alexandria database"}, "values": {"sites": {"La1": {"Vzz_1e21_V_per_m2": 7.53, "asymmetry": 0.1, "isotope": "139La", "quadrupole_coupling_size_MHz": 37.5, "highest_NQR_line_MHz": 8.03}, "La2": {"Vzz_1e21_V_per_m2": -9.1, "asymmetry": 0.19, "isotope": "139La", "quadrupole_coupling_size_MHz": 45.3, "highest_NQR_line_MHz": 9.68}, "La3": {"Vzz_1e21_V_per_m2": -4.53, "asymmetry": 0.35, "isotope": "139La", "quadrupole_coupling_size_MHz": 22.6, "highest_NQR_line_MHz": 4.78}, "Ir": {"Vzz_1e21_V_per_m2": -8.55, "asymmetry": 0.33, "Vzz_axis": "at 59° to its shortest bond (to La)", "isotope": "191Ir", "quadrupole_coupling_size_MHz": 169, "highest_NQR_line_MHz": 85.9}, "Pt": {"Vzz_1e21_V_per_m2": 7.13, "asymmetry": 0.58}}}, "ground_state": {"method": "r²SCAN", "program": "dft", "energy_above_hull_meV_per_atom": 71, "magnetic_order": "none"}, "notes_on_the_results": {"notes": ["By Löwdin's projections in the DFT code, Ir's d orbitals hold 8.12 electrons, and dxy + dx²−y² − (dxz + dyz)/2 − dz² is −0.04, with z along the axis of Vzz. These counts move charge from anions to cations, so they compare only between sites with like neighbours, and to about 0.03 electron. A positive imbalance makes Vzz more positive, but uneven p orbitals, which aren't counted, often outweigh it.", "The gradient at Pt is what is left of large parts that cancel.", "The gradient at Ir is less sure than the known error says."]}, "run_times": {"this_property": ["r²SCAN single point with electric field gradients (16 atoms, 384 k-points): 7.5 min on 4 vCPUs (Intel Xeon).", "r²SCAN single point with electric field gradients on a coarser k-mesh as a check (16 atoms, 180 k-points): 3.0 min on 4 vCPUs (Intel Xeon).", "r²SCAN single point (16 atoms, 180 k-points): 41 s on 16 vCPUs (Intel Xeon).", "Together these used 53 vCPU-minutes."]}}